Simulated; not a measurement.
{"formula": "CaPuO4", "space_group": "R-3m", "property": "band gap", "method": {"name": "HSE06, without phonons or spin–orbit coupling", "program": "dft", "known_error": "We have no test on such magnets, and in our tests on four magnetic dioxides of actinides HSE06 missed the measured gap by 0.3 eV on average."}, "notes": ["The least direct gap is taken within one spin.", "Spin–orbit coupling, which is left out, splits a partly filled f shell, and may change this gap markedly.", "Coordinates of k are in the reciprocal axes of the conventional cell.", "The remaining notes are on the crystal's structure and ground state.", "A partly filled 5f shell has several states in r²SCAN, and a calculation can end in one that is up to 0.1 eV per atom above the lowest, with another gap and another ranking of the magnetic orders.", "r²SCAN puts the filled 5f levels of plutonium too high and the empty ones too low, so the real gap may be much wider than r²SCAN's, as it was by 1.5 to 2 eV in our tests of three dioxides.", "r²SCAN can choose the wrong magnetic order, or give one to a crystal that really has none."], "caution": "The crystal's structure or ground state is in some doubt; see the notes after the results.", "values": {"band_gap_eV": 1.49, "gap_type": "indirect", "valence_top_at": "Γ", "conduction_bottom_at": "zone-boundary point k = (0.5, 0, 0.5)", "least_direct_gap_eV": 1.85, "least_direct_gap_at": "zone-boundary point k = (0, 0, 1.5)", "band_gap_with_spin_orbit_eV": null}, "structure": {"cell": {"a": 3.893, "c": 17.251}, "sites": [["Ca", "3a", 0, 0, 0], ["Pu", "3b", 0, 0, 0.5], ["O", "6c", 0, 0, 0.1386], ["O", "6c", 0, 0, 0.3877]], "relaxed_in": "r²SCAN", "starting_structure": "a calculated one, made by putting other elements into a structure from the Materials Project or the Crystallography Open Database and relaxing it with the learned potential PET-OMat"}, "ground_state": {"method": "r²SCAN", "program": "dft", "energy_above_hull_meV_per_atom": 0, "band_gap_eV": 0.33, "band_gap_with_spin_orbit_eV": 0.31, "magnetic_order": "ferromagnetic", "kind_of_order_is_decided_in_this_method": false}, "notes_on_the_results": {"notes": ["Both edges belong to the majority spin.", "HSE06 with spin–orbit coupling isn't set up here for magnets. The change that the coupling makes in r²SCAN would leave a gap of 1.47 eV, but what it does to this partly filled shell there needn't hold in HSE06.", "The remaining notes are on the crystal's structure and ground state.", "The ground state's moments on plutonium are the spins alone, without the orbital moments that spin–orbit coupling brings. The real moments on plutonium, and their order, may be quite different, or they may vanish.", "The magnetic order is undecided, since an order that lay near or below parallel spins in rougher runs has no final run on this structure.", "The gap depends on the magnetic order: on the k-points of the final runs in r²SCAN, an order with opposed spins at +14.5 meV per Pu has a gap about 0.5 eV wider than the given order's.", "A distortion to a lower symmetry strains the crystal by up to 2.6% and shifts atoms by up to 0.03 Å, which is averaged out in the structure that is given."]}, "run_times": {"this_property": ["HSE06 single point with band energies (6 atoms, 98 k-points, bands at 5 k-points, spin-polarised): 92 s on 16 vCPUs (AMD EPYC).", "PBEsol+U single point, 2 runs (6 atoms, 30 k-points, spin-polarised): 4 to 5 s each on 4 vCPUs.", "PBEsol+U search for the lowest filling of the orbitals (6 atoms, 30 k-points, spin-polarised, light settings): 13 s on 4 vCPUs (Intel Xeon).", "HSE06 single point (6 atoms, 98 k-points, spin-polarised): 95 s on 16 vCPUs (AMD EPYC).", "Together these used 51 vCPU-minutes."]}}